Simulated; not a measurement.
{"material": "Fe(110) on Ti-ended PbTiO₃(100) (tetragonal perovskite structure)", "family": "metal films on oxides and halides", "design": {"metal": "Fe(110)", "substrate": "PbTiO3(100):Ti"}, "interface": "Fe(110) on Ti-ended PbTiO₃(100) (tetragonal perovskite structure)", "metal_structure": "bcc", "model": "A clean film on a clean face, at 0 K. It is strained to a common cell with at least six of its atoms to a layer, and never to a smaller one or a multiple of that, even where the two lattices match, so it usually meets the face at many different sites. The work of adhesion is the work to part them, or twice the metal's surface energy if that is less. The contact angle follows from it by the Young–Dupré equation.", "method": "r²SCAN+rVV10 with PAW at 450 eV, in the DFT code. The learned potential PET-MAD searched for the face's reconstruction and the film's placing, and DFT relaxed the lowest that it found, with the ceramic's lower half held and the film's outer layers rigid. There is no dipole correction. Each material's crystal and surface energy, and an insulator's band edges, were calculated once beforehand, and aren't among this design's timed runs.", "check_against_measurements": {"summary": "The work of adhesion was compared with published wetting, mostly read at second hand (Harding 1970, Ogino 1973, Li 1992, Gladkikh 2015, and others). Nearly all is of liquid drops, whose works were divided by 0.78, the median ratio of the liquids' measured tensions to the calculated surface energies. On 46 pairs, changes were 0.73 J/m² off, against 0.84 for predicting none, but changes of substrate alone were no better than predicting none, and Fe, Co and Ni on silica came out about 1 J/m² too low. So the least change is supported only for a change of metal. A single contact angle, fitted to all pairs, does better, at 0.60. Pairs that reacted in the laboratory were left out, though some are allowed here, such as Ti on MgO. The angle was not scored, and the height and the barrier are unchecked. Three pairs that were found later, on Y₂O₃ and BaTiO₃, were missed by 0.4 to 0.6 J/m², and leave those figures nearly as they are. Only 16 of the listed crystals were compared, so the rest are unchecked, as are films of Sb, Bi and compounds.", "properties": {"work of adhesion": {"bar": "missed, with an error in a change of 0.73 J/m² where at most 0.45 was allowed, and 73% of signs right where 80% were needed", "least_change_taken_as_resolved": "0.8 J/m²"}}, "failed": {"a work of adhesion's change between two substrates": "an error in a change of 0.68 J/m², against a bar of 0.45 and 0.60 for predicting no change"}}, "warnings": ["This face's ending names its highest atoms, or an ionic crystal's highest cation, which needn't make up its whole outer plane.", "A barrier below about 1 eV may be no barrier at all, since r²SCAN's Fermi level stops near its own conduction edge, which lies up to 0.8 eV below HSE06's.", "PET-MAD has no spin and distorts iron films, so this placing is little better than random. A defect left in the film can lower the work by about 0.25 J/m².", "The pair was screened for reactions by a potential with no spin, which can miss this metal's.", "There is no Hubbard U, and no spin unless the metal is a magnet, so electrons that pass to the oxide's cations are poorly described.", "There is no spin–orbit coupling, which weakens the bonds of metallic bismuth, and lowers the conduction edge of a compound of lead or bismuth."], "work_of_adhesion_J_per_m2": 1.92, "work_to_part_J_per_m2": 1.92, "work_to_part_before_sides_relax_J_per_m2": 2.77, "work_to_part_by_PET_MAD_J_per_m2": 2.15, "given_back_as_sides_relax_J_per_m2": {"film": 0.15, "ceramic": 0.7}, "contact_angle_degrees": 109, "metal_surface_energy_J_per_m2": 2.84, "ceramic_surface_energy_mean_of_both_faces_J_per_m2": 1.07, "first_layer_above_highest_ceramic_atom_angstrom": 1.67, "first_layer_to_nearest_ceramic_atom": {"Fe–Ti": {"least_angstrom": 2.34, "mean_angstrom": 2.72, "film_atoms": 14, "film_atoms_near_the_least": 6, "near_means_within_angstrom": 0.35}, "Fe–O": {"least_angstrom": 1.96, "mean_angstrom": 2.22, "film_atoms": 14, "film_atoms_near_the_least": 11, "near_means_within_angstrom": 0.35}, "Fe–Pb": {"least_angstrom": 4.02, "mean_angstrom": 4.37, "film_atoms": 14, "film_atoms_near_the_least": 7, "near_means_within_angstrom": 0.35}}, "in_the_top_angstrom_of_a_cell_of_the_bare_face": "2 O and 1 Ti", "area_angstrom2": 81.7, "film_principal_strains": [0.0148, -0.0026], "angle_as_laid_between_film_shortest_in_plane_bond_and_face_shortest_repeat_degrees": 6.9, "k_mesh": [5, 2, 1], "electron_barrier_with_HSE06_edges_eV": 0.54, "ceramic_HSE06_gap_on_its_mesh_eV": 2.93, "barrier_range_over_the_middle_atoms_eV": 0.27, "barrier_definition": "The bulk's HSE06 conduction edge, lined up on the electrostatic potential at the slab's middle atoms, less the slab's r²SCAN+rVV10 Fermi level. The range is the span of those atoms' line-ups. That span is between single sites of a thin, relaxed slab, and isn't the mean's error. In 173 test designs the innermost atoms alone moved the mean by at most about 0.25 eV.", "bulk_HSE06_and_r2SCAN_edges_seconds_on_16_CPUs": 9, "crystals": ["PbTiO₃ is indexed in P4mm, with a = 3.874 Å, c = 4.215 Å, as DFT relaxed it. It started from the Crystallography Open Database's entry 2107521, which PET-MAD relaxed first."], "structure_relaxed_by_PET_MAD": {"cell_angstrom": [[3.874, 4.215, 0.0], [-11.623, 8.43, 0.0], [0.0, 0.0, 28.323]], "elements": ["Ti", "Ti", "Ti", "Ti", "Ti", "O", "O", "O", "O", "O", "O", "O", "O", "O", "O", "Pb", "Pb", "Pb", "Pb", "Pb", "O", "O", "O", "O", "O", "Ti", "Ti", "Ti", "Ti", "Ti", "O", "O", "O", "O", "O", "O", "O", "O", "O", "O", "Pb", "Pb", "Pb", "Pb", "Pb", "O", "O", "O", "O", "O", "Ti", "Ti", "Ti", "Ti", "Ti", "O", "O", "O", "O", "O", "O", "O", "O", "O", "O", "Pb", "Pb", "Pb", "Pb", "Pb", "O", "O", "O", "O", "O", "Fe", "Fe", "Fe", "Fe", "Fe", "Fe", "Fe", "Fe", "Fe", "Fe", "Fe", "Fe", "Fe", "Fe", "Fe", "Fe", "Fe", "Fe", "Fe", "Fe", "Fe", "Fe", "Fe", "Fe", "Fe", "Fe", "Fe", "Fe", "Fe", "Fe", "Fe", "Fe", "Fe", "Fe", "Fe", "Fe", "Fe", "Fe", "Fe", "Fe", "Fe", "Fe", "Fe", "Fe", "Fe", "Fe", "Fe", "Fe", "Fe", "Fe", "Fe", "Fe", "Fe", "Fe", "Fe", "Fe"], "positions_angstrom": [[-5.753, 6.64, 15.256], [-1.935, 2.145, 15.326], [-1.991, 6.278, 15.2], [-5.88, 10.738, 15.097], [1.986, 2.474, 15.17], [-5.678, 4.828, 15.179], [1.721, 4.488, 15.159], [-1.983, 4.388, 15.429], [-6.077, 8.97, 15.378], [-9.018, 9.179, 15.634], [-7.823, 6.696, 15.455], [-0.14, 6.664, 15.347], [-3.814, 6.992, 15.165], [-7.596, 11.557, 15.176], [0.05, 2.148, 15.207], [-7.693, 8.504, 13.119], [-3.937, 4.087, 13.342], [-3.753, 8.466, 13.229], [-0.028, 0.127, 13.132], [-0.052, 4.14, 13.147], [-5.866, 6.96, 13.247], [-1.981, 2.555, 13.249], [-1.924, 6.773, 13.242], [-5.763, 11.086, 13.217], [1.982, 2.592, 13.193], [-5.793, 6.513, 11.291], [-1.982, 2.255, 11.278], [-1.944, 6.445, 11.254], [-5.799, 10.722, 11.239], [1.952, 2.263, 11.244], [-5.792, 4.746, 11.368], [1.881, 4.692, 11.293], [-1.931, 4.683, 11.281], [-5.823, 8.954, 11.288], [-9.662, 8.92, 11.256], [-7.737, 6.874, 11.274], [-0.022, 6.831, 11.282], [-3.862, 6.878, 11.316], [-7.737, 11.07, 11.276], [-0.013, 2.598, 11.303], [-7.749, 8.407, 9.332], [-3.874, 4.192, 9.332], [-3.874, 8.407, 9.332], [-7.749, 12.622, 9.332], [0.0, 4.192, 9.332], [-5.812, 6.824, 9.332], [-1.937, 2.609, 9.332], [-1.937, 6.824, 9.332], [-5.812, 11.039, 9.332], [1.937, 2.609, 9.332], [-5.812, 6.447, 7.343], [-1.937, 2.232, 7.343], [-1.937, 6.447, 7.343], [-5.812, 10.662, 7.343], [1.937, 2.232, 7.343], [-5.81, 4.669, 7.339], [1.939, 4.669, 7.339], [-1.935, 4.669, 7.339], [-5.81, 8.884, 7.339], [-9.684, 8.884, 7.339], [-7.748, 6.845, 7.377], [0.0, 6.845, 7.377], [-3.874, 6.845, 7.377], [-7.748, 11.06, 7.377], [0.0, 2.63, 7.377], [-7.752, 8.214, 5.5], [-3.878, 3.999, 5.5], [-3.878, 8.214, 5.5], [-7.752, 12.429, 5.5], [-0.003, 3.999, 5.5], [-5.811, 6.834, 5.501], [-1.937, 2.619, 5.501], [-1.937, 6.834, 5.501], [-5.811, 11.049, 5.501], [1.937, 2.619, 5.501], [-4.578, 12.064, 16.919], [-3.992, 9.76, 17.088], [-7.562, 14.677, 17.171], [-7.39, 11.967, 17.045], [-6.424, 9.525, 17.327], [-2.124, 11.377, 17.597], [-10.861, 17.207, 17.158], [-9.978, 14.919, 17.63], [-9.808, 12.567, 17.061], [-5.047, 14.303, 17.354], [-13.361, 17.399, 17.137], [-12.368, 15.164, 17.262], [-8.557, 16.922, 17.093], [-11.323, 19.74, 17.073], [-3.539, 12.582, 19.038], [-2.845, 9.951, 19.04], [-6.216, 15.4, 18.998], [-6.043, 12.831, 18.892], [-5.107, 10.64, 18.916], [-4.589, 8.285, 18.917], [-9.538, 17.916, 18.934], [-8.584, 15.72, 19.051], [-8.466, 13.162, 18.892], [-7.58, 10.855, 19.005], [-11.966, 18.42, 18.886], [-11.348, 16.067, 19.098], [-11.014, 13.419, 18.934], [-13.839, 16.079, 18.968], [-4.783, 11.984, 20.805], [-4.23, 9.576, 20.805], [-7.827, 14.694, 20.805], [-7.274, 12.285, 20.805], [-6.72, 9.877, 20.805], [-2.292, 11.683, 20.805], [-10.871, 17.403, 20.805], [-10.318, 14.995, 20.805], [-9.764, 12.586, 20.805], [-5.336, 14.393, 20.805], [-13.362, 17.704, 20.805], [-12.808, 15.296, 20.805], [-8.381, 17.102, 20.805], [-11.425, 19.812, 20.805], [-3.814, 13.038, 22.823], [-3.261, 10.629, 22.823], [-6.859, 15.747, 22.823], [-6.305, 13.339, 22.823], [-5.752, 10.93, 22.823], [-5.198, 8.522, 22.823], [-9.903, 18.457, 22.823], [-9.349, 16.048, 22.823], [-8.796, 13.64, 22.823], [-8.242, 11.231, 22.823], [-12.393, 18.758, 22.823], [-11.84, 16.349, 22.823], [-11.286, 13.941, 22.823], [-14.331, 16.651, 22.823]]}, "structure_relaxed_by_DFT": {"cell_angstrom": [[3.874, 4.215, 0.0], [-11.623, 8.43, 0.0], [0.0, 0.0, 28.323]], "elements": ["Ti", "Ti", "Ti", "Ti", "Ti", "O", "O", "O", "O", "O", "O", "O", "O", "O", "O", "Pb", "Pb", "Pb", "Pb", "Pb", "O", "O", "O", "O", "O", "Ti", "Ti", "Ti", "Ti", "Ti", "O", "O", "O", "O", "O", "O", "O", "O", "O", "O", "Pb", "Pb", "Pb", "Pb", "Pb", "O", "O", "O", "O", "O", "Ti", "Ti", "Ti", "Ti", "Ti", "O", "O", "O", "O", "O", "O", "O", "O", "O", "O", "Pb", "Pb", "Pb", "Pb", "Pb", "O", "O", "O", "O", "O", "Fe", "Fe", "Fe", "Fe", "Fe", "Fe", "Fe", "Fe", "Fe", "Fe", "Fe", "Fe", "Fe", "Fe", "Fe", "Fe", "Fe", "Fe", "Fe", "Fe", "Fe", "Fe", "Fe", "Fe", "Fe", "Fe", "Fe", "Fe", "Fe", "Fe", "Fe", "Fe", "Fe", "Fe", "Fe", "Fe", "Fe", "Fe", "Fe", "Fe", "Fe", "Fe", "Fe", "Fe", "Fe", "Fe", "Fe", "Fe", "Fe", "Fe", "Fe", "Fe", "Fe", "Fe", "Fe", "Fe"], "positions_angstrom": [[-5.78, 6.653, 15.21], [-1.983, 2.089, 15.29], [-1.945, 6.244, 15.12], [-5.813, 10.625, 15.023], [1.958, 2.398, 15.104], [-5.646, 4.826, 15.244], [1.748, 4.398, 15.259], [-1.96, 4.399, 15.376], [-6.026, 8.852, 15.277], [-9.184, 9.118, 15.614], [-7.827, 6.592, 15.392], [-0.105, 6.614, 15.222], [-3.782, 6.917, 15.194], [-7.564, 11.394, 15.242], [0.005, 2.194, 15.224], [-7.707, 8.464, 13.137], [-3.926, 4.088, 13.35], [-3.751, 8.423, 13.229], [-0.013, 0.057, 13.181], [-0.084, 4.099, 13.179], [-5.85, 6.917, 13.211], [-1.965, 2.532, 13.219], [-1.94, 6.8, 13.194], [-5.778, 11.107, 13.179], [1.996, 2.566, 13.182], [-5.79, 6.497, 11.283], [-1.976, 2.234, 11.282], [-1.935, 6.446, 11.25], [-5.8, 10.713, 11.23], [1.947, 2.26, 11.233], [-5.804, 4.727, 11.331], [1.902, 4.67, 11.278], [-1.918, 4.68, 11.285], [-5.826, 8.943, 11.28], [-9.664, 8.918, 11.24], [-7.743, 6.863, 11.258], [-0.013, 6.824, 11.262], [-3.866, 6.866, 11.283], [-7.738, 11.074, 11.265], [-0.005, 2.587, 11.289], [-7.749, 8.407, 9.332], [-3.874, 4.192, 9.332], [-3.874, 8.407, 9.332], [-7.749, 12.622, 9.332], [0.0, 4.192, 9.332], [-5.812, 6.824, 9.332], [-1.937, 2.609, 9.332], [-1.937, 6.824, 9.332], [-5.812, 11.039, 9.332], [1.937, 2.609, 9.332], [-5.812, 6.447, 7.343], [-1.937, 2.232, 7.343], [-1.937, 6.447, 7.343], [-5.812, 10.662, 7.343], [1.937, 2.232, 7.343], [-5.81, 4.669, 7.339], [1.939, 4.669, 7.339], [-1.935, 4.669, 7.339], [-5.81, 8.884, 7.339], [-9.684, 8.884, 7.339], [-7.748, 6.845, 7.377], [0.0, 6.845, 7.377], [-3.874, 6.845, 7.377], [-7.748, 11.06, 7.377], [0.0, 2.63, 7.377], [-7.752, 8.214, 5.5], [-3.878, 3.999, 5.5], [-3.878, 8.214, 5.5], [-7.752, 12.429, 5.5], [-0.003, 3.999, 5.5], [-5.811, 6.834, 5.501], [-1.937, 2.619, 5.501], [-1.937, 6.834, 5.501], [-5.811, 11.049, 5.501], [1.937, 2.619, 5.501], [-4.613, 11.817, 17.192], [-4.034, 9.442, 17.181], [-7.684, 14.52, 17.218], [-7.149, 12.013, 17.122], [-6.537, 9.584, 17.366], [-2.07, 11.464, 17.56], [-10.646, 17.17, 17.211], [-10.089, 14.846, 17.601], [-9.615, 12.496, 17.229], [-5.208, 14.183, 17.419], [-13.17, 17.478, 17.186], [-12.526, 15.149, 17.369], [-8.222, 16.939, 17.201], [-11.286, 19.606, 17.155], [-3.657, 12.838, 19.323], [-3.108, 10.394, 19.332], [-6.661, 15.541, 19.278], [-6.165, 13.116, 19.285], [-5.575, 10.745, 19.274], [-4.975, 8.361, 19.335], [-9.74, 18.285, 19.276], [-9.117, 15.905, 19.363], [-8.618, 13.447, 19.318], [-8.054, 11.058, 19.301], [-12.207, 18.564, 19.29], [-11.651, 16.176, 19.327], [-11.145, 13.712, 19.35], [-14.137, 16.446, 19.268], [-4.606, 11.794, 21.317], [-4.052, 9.386, 21.317], [-7.65, 14.504, 21.317], [-7.096, 12.096, 21.317], [-6.543, 9.687, 21.317], [-2.115, 11.493, 21.317], [-10.694, 17.214, 21.317], [-10.14, 14.805, 21.317], [-9.587, 12.397, 21.317], [-5.159, 14.203, 21.317], [-13.185, 17.515, 21.317], [-12.631, 15.106, 21.317], [-8.203, 16.913, 21.317], [-11.247, 19.622, 21.317], [-3.637, 12.848, 23.336], [-3.084, 10.44, 23.336], [-6.681, 15.558, 23.336], [-6.128, 13.149, 23.336], [-5.574, 10.741, 23.336], [-5.021, 8.332, 23.336], [-9.725, 18.267, 23.336], [-9.172, 15.859, 23.336], [-8.618, 13.45, 23.336], [-8.065, 11.042, 23.336], [-12.216, 18.568, 23.336], [-11.662, 16.16, 23.336], [-11.109, 13.751, 23.336], [-14.153, 16.461, 23.336]]}, "notes_on_the_results": {"warnings": ["The ceramic's top, from which the height is taken, is at its highest O, and 0.40 Å above the bare face's. Of the atoms in its outer 1 Å, 6 of 10 O have risen by 0.17 to 0.54 Å and 3 of 5 Ti have risen by 0.10 to 0.27 Å. The rest have kept their heights within 0.1 Å."]}, "run_times": ["search of a film's placings with PET-MAD (131 atoms): 147 s on 16 vCPUs (AMD EPYC).", "r²SCAN+rVV10 relaxation of a slab (131 atoms): 2,922 s on 60 vCPUs (Intel Xeon).", "r²SCAN+rVV10 relaxation of a slab, 5 runs (56 to 75 atoms): 73 to 771 s each on 16 vCPUs (AMD EPYC, Intel Xeon).", "r²SCAN+rVV10 levels of a slab (131 atoms): 472 s on 60 vCPUs (AMD EPYC)."]}